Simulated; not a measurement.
{"formula": "K2CeSnTe4", "space_group": "P2/m", "property": "magnetic ground state among collinear orders", "method": {"name": "r²SCAN+rVV10", "program": "dft", "known_error": "On compounds of Ce, Yb and the actinides in our tests, it told rightly whether a magnet has a net moment or is an antiferromagnet in 29 of 41, and gave moments to 30 of 43 that have no magnetic order. Its competing phases and elements may have used any of our builds. Put on one zero, their energies agreed within 0.13 meV per atom in nine of ten, but about one magnetic run in fifty ended in another state."}, "notes": ["The moments are spins alone, and a site's is that within a sphere whose radius is about 0.4 of its atom's shortest bond.", "The values with spin–orbit coupling rest on a further run, with no atom moved and the spins started along c. All the others leave it out. A small change in Ce's spin doesn't show that the coupling matters little.", "The polarisation is averaged over about 0.1 eV.", "r²SCAN leaves the 4f electron of trivalent Ce at the Fermi level, which can make an insulator a metal. A partly filled 4f shell has several states in r²SCAN, and a calculation can end in one that is up to 0.1 eV per atom above the lowest.", "r²SCAN+rVV10 can give a metal moments that are too large, or that the real one lacks, and can choose the wrong order.", "The moment on Ce is the spin alone, without the orbital moment, which opposes the spin and is usually larger."], "caution": "Some of these results are doubtful; see the notes after them.", "structure": {"cell": {"a": 7.938, "b": 4.507, "c": 8.514, "beta": 107.6}, "sites": [["K", "1a", 0, 0, 0], ["K", "1e", 0.5, 0.5, 0], ["Ce", "1f", 0, 0.5, 0.5], ["Sn", "1g", 0.5, 0, 0.5], ["Te", "2m", 0.2424, 0, 0.7143], ["Te", "2n", 0.2669, 0.5, 0.2895]], "relaxed_in": "r²SCAN+rVV10", "starting_structure": "a calculated one from the Alexandria database"}, "values": {"magnetic_order": "ferromagnetic", "kind_of_order_is_decided_in_this_method": true, "net_moment_μB_per_formula_unit": 0.92, "magnetisation_T": 0.037, "site_moments_μB": {"Ce": 0.86}, "spin_polarisation_at_fermi_level_percent": 55, "with_spin_orbit": {"sizes_of_spin_moments_μB": {"Ce": 0.74}, "net_spin_moment_μB_per_formula_unit": 0.47}, "without_it_on_the_same_k_points": {"sizes_of_spin_moments_μB": {"Ce": 0.86}, "net_spin_moment_μB_per_formula_unit": 1.01}, "list_of_orders": [{"order": "spins opposed in none of the Ce–Ce pairs at 4.50 Å, none at 7.95 Å and all at 8.52 Å", "energy_meV_per_magnetic_atom": -0.5}, {"order": "spins opposed in none of the Ce–Ce pairs at 4.50 Å, none at 7.95 Å and half at 8.52 Å", "energy_meV_per_magnetic_atom": -0.2}, {"order": "parallel spins", "energy_meV_per_magnetic_atom": 0}, {"order": "spins opposed in all of the Ce–Ce pairs at 4.50 Å, all at 7.95 Å and none at 8.52 Å", "energy_meV_per_magnetic_atom": 0.8}]}, "ground_state": {"method": "r²SCAN+rVV10", "program": "dft", "energy_above_hull_meV_per_atom": 50}, "notes_on_the_results": {"notes": ["By their coarse meshes of k-points, the list's energies can be several meV off.", "This is the lowest state found from ten collinear starts. The list's distances and energies, per Ce, are from rougher runs with fewer k-points, on the structure relaxed from parallel spins. With the two compared states relaxed and with the full k-points, the best other state lies 10.4 meV per Ce higher. The list leaves out further states, from +12.5 up.", "It isn't a half-metal: the majority spin has a gap of 0.69 eV, but the Fermi level lies 0.15 eV below it.", "Spin–orbit coupling takes the ground state's density of states at the Fermi level from 1.12 to 0.60 per eV per atom. So large a change may come from a sharp peak, and is then unreliable."]}}